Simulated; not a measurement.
{"material": "amorphous Ca₀.₇Hf₀.₃O₁.₃ on GaN", "family": "amorphous insulators on GaN and silicon carbide", "design": {"channel": "GaN", "host": "Ca", "guest": "Hf", "share": 0.3, "nitrogen": 0}, "what": "one periodic stack of amorphous Ca₀.₇Hf₀.₃O₁.₃ and GaN(0001), with two interfaces", "formula": "Ca35Ga120Hf15H18N120O74", "method": "Quenched from the melt with the learned potential PET-MAD, and partly relaxed in r²SCAN with the channel's inner planes held. The barriers use this stack's line-up, HSE06 edges for the channel, and dielectric-dependent PBE0 edges for the vibrating glass. The channel is two mirrored halves, whose backs are capped with hydrogen and face each other across a gap.", "check_against_measurements": {"summary": "Barriers for holes were compared with 18 photoemission values from three groups, mostly of simple oxides on GaN. A change of insulator within one group's values was 0.63 eV off, against 1.03 eV for predicting no change, but among the metal oxides alone it was hardly better than predicting no change. Barriers for electrons failed the same check (1.6 eV off, no better than no change), and oxynitrides, the interface's own dipole and the other properties are unchecked.", "properties": {"barrier for holes": {"bar": "missed, with an error in a change of 0.63 eV, where 0.5 was allowed and predicting no change gives 1.03", "least_change_taken_as_resolved": "0.65 eV"}}, "failed": {"barrier for electrons": "an error in a change of 1.63 eV, against a bar of 0.50 and 1.60 for predicting no change"}}, "known_limit": "Against 12 measured cases on GaN and SiC, ten of this method's conduction edges were within about 0.8 eV, as often high as low. MgO's was about 3 eV too low, and that of an oxide of Al and Ti 1.5 eV too high. So a change in the barrier for electrons between insulators was no better than predicting none.", "caveats": ["By our own rule, a cell is partly crystallised if its cations' strongest Bragg peak is over half a perfect crystal's. Glassy ones have 0.15 to 0.4 of it, and some lie between.", "The hybrid's gaps of these glasses can miss those of real films by about 2 eV either way. Silica's is 9.9 eV against a measured 8.9 (Afanas'ev and Stesmans, 2000), and MgO's barriers on GaN are 2.3 eV for holes and 0.1 for electrons, against a measured 1.2 and 2.8 (Supardan and colleagues, 2019)."], "quench_ps": 13.8, "partly_crystallised": false, "strongest_bragg_peak_of_the_cations": 0.271, "barriers_ev": {"electrons": 1.37, "holes": 1.016}, "r2scan_gap_at_one_k_point_ev": 1.83, "largest_force_left_ev_angstrom": 0.108, "structure_from_learned_potential": {"lattice_angstrom": [[9.567, 5.524, 0.0], [-9.567, 5.524, 0.0], [0.0, 0.0, 51.351]], "sites_fractional": [["Ga", 0.0054, 0.5013, 0.5472], ["Ga", 0.1745, 0.8334, 0.5472], ["Ga", 0.006, 0.0025, 0.5467], ["Ga", 0.1707, 0.3322, 0.5477], ["Ga", 0.3398, 0.6673, 0.5474], ["Ga", 0.3409, 0.1662, 0.5462], ["Ga", 0.5068, 0.4999, 0.5468], ["Ga", 0.6728, 0.8325, 0.5444], ["Ga", 0.5051, 0.9993, 0.5454], ["Ga", 0.6737, 0.3347, 0.5463], ["Ga", 0.84, 0.67, 0.5474], ["Ga", 0.8418, 0.1691, 0.5455], ["N", 0.1719, 0.666, 0.5345], ["N", 0.3388, 0.999, 0.5336], ["N", 0.1741, 0.1685, 0.5343], ["N", 0.3371, 0.4993, 0.5349], ["N", 0.5038, 0.8326, 0.5335], ["N", 0.5071, 0.3337, 0.5337], ["N", 0.672, 0.666, 0.5334], ["N", 0.8399, 0.0023, 0.5334], ["N", 0.6728, 0.167, 0.534], ["N", 0.8391, 0.5016, 0.5343], ["N", 0.0086, 0.8367, 0.5345], ["N", 0.0066, 0.3349, 0.534], ["Ga", 0.1673, 0.6666, 0.4963], ["Ga", 0.3335, 0.9996, 0.4958], ["Ga", 0.1676, 0.1671, 0.4962], ["Ga", 0.3336, 0.4998, 0.4965], ["Ga", 0.4998, 0.8328, 0.4956], ["Ga", 0.501, 0.3335, 0.4959], ["Ga", 0.6674, 0.6659, 0.4958], ["Ga", 0.8345, 0.0005, 0.4956], ["Ga", 0.6674, 0.1669, 0.4958], ["Ga", 0.8342, 0.5005, 0.4962], ["Ga", 0.0011, 0.8337, 0.4964], ["Ga", 0.0014, 0.334, 0.496], ["N", 0.0, 0.5, 0.4833], ["N", 0.1667, 0.8333, 0.4833], ["N", 0.0, 0.0, 0.4833], ["N", 0.1667, 0.3333, 0.4833], ["N", 0.3333, 0.6667, 0.4833], ["N", 0.3333, 0.1667, 0.4833], ["N", 0.5, 0.5, 0.4833], ["N", 0.6667, 0.8333, 0.4833], ["N", 0.5, 0.0, 0.4833], ["N", 0.6667, 0.3333, 0.4833], ["N", 0.8333, 0.6667, 0.4833], ["N", 0.8333, 0.1667, 0.4833], ["Ga", 0.0, 0.5, 0.4452], ["Ga", 0.1667, 0.8333, 0.4452], ["Ga", 0.0, 0.0, 0.4452], ["Ga", 0.1667, 0.3333, 0.4452], ["Ga", 0.3333, 0.6667, 0.4452], ["Ga", 0.3333, 0.1667, 0.4452], ["Ga", 0.5, 0.5, 0.4452], ["Ga", 0.6667, 0.8333, 0.4452], ["Ga", 0.5, 0.0, 0.4452], ["Ga", 0.6667, 0.3333, 0.4452], ["Ga", 0.8333, 0.6667, 0.4452], ["Ga", 0.8333, 0.1667, 0.4452], ["N", 0.1667, 0.6667, 0.4328], ["N", 0.3333, 1.0, 0.4328], ["N", 0.1667, 0.1667, 0.4328], ["N", 0.3333, 0.5, 0.4328], ["N", 0.5, 0.8333, 0.4328], ["N", 0.5, 0.3333, 0.4328], ["N", 0.6667, 0.6667, 0.4328], ["N", 0.8333, 1.0, 0.4328], ["N", 0.6667, 0.1667, 0.4328], ["N", 0.8333, 0.5, 0.4328], ["N", 0.0, 0.8333, 0.4328], ["N", 1.0, 0.3333, 0.4328], ["Ga", 0.1667, 0.6667, 0.3947], ["Ga", 0.3333, 1.0, 0.3947], ["Ga", 0.1667, 0.1667, 0.3947], ["Ga", 0.3333, 0.5, 0.3947], ["Ga", 0.5, 0.8333, 0.3947], ["Ga", 0.5, 0.3333, 0.3947], ["Ga", 0.6667, 0.6667, 0.3947], ["Ga", 0.8333, 1.0, 0.3947], ["Ga", 0.6667, 0.1667, 0.3947], ["Ga", 0.8333, 0.5, 0.3947], ["Ga", 0.0, 0.8333, 0.3947], ["Ga", 1.0, 0.3333, 0.3947], ["N", 0.0, 0.5, 0.3822], ["N", 0.1667, 0.8333, 0.3822], ["N", 0.0, 0.0, 0.3822], ["N", 0.1667, 0.3333, 0.3822], ["N", 0.3333, 0.6667, 0.3822], ["N", 0.3333, 0.1667, 0.3822], ["N", 0.5, 0.5, 0.3822], ["N", 0.6667, 0.8333, 0.3822], ["N", 0.5, 0.0, 0.3822], ["N", 0.6667, 0.3333, 0.3822], ["N", 0.8333, 0.6667, 0.3822], ["N", 0.8333, 0.1667, 0.3822], ["Ga", 0.0, 0.5, 0.3441], ["Ga", 0.1667, 0.8333, 0.3441], ["Ga", 0.0, 0.0, 0.3441], ["Ga", 0.1667, 0.3333, 0.3441], ["Ga", 0.3333, 0.6667, 0.3441], ["Ga", 0.3333, 0.1667, 0.3441], ["Ga", 0.5, 0.5, 0.3441], ["Ga", 0.6667, 0.8333, 0.3441], ["Ga", 0.5, 0.0, 0.3441], ["Ga", 0.6667, 0.3333, 0.3441], ["Ga", 0.8333, 0.6667, 0.3441], ["Ga", 0.8333, 0.1667, 0.3441], ["N", 0.1667, 0.6667, 0.3316], ["N", 0.3333, 1.0, 0.3316], ["N", 0.1667, 0.1667, 0.3316], ["N", 0.3333, 0.5, 0.3316], ["N", 0.5, 0.8333, 0.3316], ["N", 0.5, 0.3333, 0.3316], ["N", 0.6667, 0.6667, 0.3316], ["N", 0.8333, 1.0, 0.3316], ["N", 0.6667, 0.1667, 0.3316], ["N", 0.8333, 0.5, 0.3316], ["N", 0.0, 0.8333, 0.3316], ["N", 1.0, 0.3333, 0.3316], ["H", 0.3333, 1.0, 0.3118], ["H", 0.1667, 0.1667, 0.3118], ["H", 0.3333, 0.5, 0.3118], ["H", 0.5, 0.8333, 0.3118], ["H", 0.6667, 0.6667, 0.3118], ["H", 0.6667, 0.1667, 0.3118], ["H", 0.8333, 0.5, 0.3118], ["H", 0.0, 0.8333, 0.3118], ["H", 1.0, 0.3333, 0.3118], ["Ga", 0.9864, 0.4847, 0.9989], ["Ga", 0.1626, 0.8317, 0.0063], ["Ga", 0.0024, 0.0045, 0.9987], ["Ga", 0.1715, 0.3387, 0.998], ["Ga", 0.3372, 0.6751, 0.9971], ["Ga", 0.3297, 0.1705, 0.0007], ["Ga", 0.4998, 0.5004, 0.0082], ["Ga", 0.6648, 0.8294, 0.9983], ["Ga", 0.4959, 0.0057, 0.0001], ["Ga", 0.666, 0.336, 0.9983], ["Ga", 0.8358, 0.6672, 0.9998], ["Ga", 0.8251, 0.1557, 1.0], ["N", 0.1608, 0.6602, 0.0104], ["N", 0.3281, 0.0012, 0.0133], ["N", 0.1661, 0.172, 0.0128], ["N", 0.3352, 0.5086, 0.0127], ["N", 0.5006, 0.839, 0.0115], ["N", 0.5007, 0.3334, 0.0136], ["N", 0.6686, 0.667, 0.0132], ["N", 0.8307, 0.9926, 0.0124], ["N", 0.6637, 0.1699, 0.0125], ["N", 0.8306, 0.4984, 0.0125], ["N", 0.999, 0.836, 0.0133], ["N", 0.9981, 0.3257, 0.0119], ["Ga", 0.1659, 0.6636, 0.0503], ["Ga", 0.3343, 0.0014, 0.0515], ["Ga", 0.1659, 0.1674, 0.0503], ["Ga", 0.331, 0.5006, 0.0511], ["Ga", 0.5006, 0.8341, 0.0497], ["Ga", 0.5009, 0.3316, 0.0516], ["Ga", 0.6692, 0.6693, 0.0514], ["Ga", 0.8332, 0.9991, 0.0501], ["Ga", 0.6669, 0.1676, 0.0503], ["Ga", 0.8328, 0.4993, 0.0502], ["Ga", 0.9986, 0.8344, 0.0512], ["Ga", 0.9997, 0.3315, 0.0499], ["N", 0.0, 0.5, 0.063], ["N", 0.1667, 0.8333, 0.063], ["N", 0.0, 0.0, 0.063], ["N", 0.1667, 0.3333, 0.063], ["N", 0.3333, 0.6667, 0.063], ["N", 0.3333, 0.1667, 0.063], ["N", 0.5, 0.5, 0.063], ["N", 0.6667, 0.8333, 0.063], ["N", 0.5, 0.0, 0.063], ["N", 0.6667, 0.3333, 0.063], ["N", 0.8333, 0.6667, 0.063], ["N", 0.8333, 0.1667, 0.063], ["Ga", 0.0, 0.5, 0.1012], ["Ga", 0.1667, 0.8333, 0.1012], ["Ga", 0.0, 0.0, 0.1012], ["Ga", 0.1667, 0.3333, 0.1012], ["Ga", 0.3333, 0.6667, 0.1012], ["Ga", 0.3333, 0.1667, 0.1012], ["Ga", 0.5, 0.5, 0.1012], ["Ga", 0.6667, 0.8333, 0.1012], ["Ga", 0.5, 0.0, 0.1012], ["Ga", 0.6667, 0.3333, 0.1012], ["Ga", 0.8333, 0.6667, 0.1012], ["Ga", 0.8333, 0.1667, 0.1012], ["N", 0.1667, 0.6667, 0.1136], ["N", 0.3333, 1.0, 0.1136], ["N", 0.1667, 0.1667, 0.1136], ["N", 0.3333, 0.5, 0.1136], ["N", 0.5, 0.8333, 0.1136], ["N", 0.5, 0.3333, 0.1136], ["N", 0.6667, 0.6667, 0.1136], ["N", 0.8333, 1.0, 0.1136], ["N", 0.6667, 0.1667, 0.1136], ["N", 0.8333, 0.5, 0.1136], ["N", 0.0, 0.8333, 0.1136], ["N", 1.0, 0.3333, 0.1136], ["Ga", 0.1667, 0.6667, 0.1517], ["Ga", 0.3333, 1.0, 0.1517], ["Ga", 0.1667, 0.1667, 0.1517], ["Ga", 0.3333, 0.5, 0.1517], ["Ga", 0.5, 0.8333, 0.1517], ["Ga", 0.5, 0.3333, 0.1517], ["Ga", 0.6667, 0.6667, 0.1517], ["Ga", 0.8333, 1.0, 0.1517], ["Ga", 0.6667, 0.1667, 0.1517], ["Ga", 0.8333, 0.5, 0.1517], ["Ga", 0.0, 0.8333, 0.1517], ["Ga", 1.0, 0.3333, 0.1517], ["N", 0.0, 0.5, 0.1642], ["N", 0.1667, 0.8333, 0.1642], ["N", 0.0, 0.0, 0.1642], ["N", 0.1667, 0.3333, 0.1642], ["N", 0.3333, 0.6667, 0.1642], ["N", 0.3333, 0.1667, 0.1642], ["N", 0.5, 0.5, 0.1642], ["N", 0.6667, 0.8333, 0.1642], ["N", 0.5, 0.0, 0.1642], ["N", 0.6667, 0.3333, 0.1642], ["N", 0.8333, 0.6667, 0.1642], ["N", 0.8333, 0.1667, 0.1642], ["Ga", 0.0, 0.5, 0.2023], ["Ga", 0.1667, 0.8333, 0.2023], ["Ga", 0.0, 0.0, 0.2023], ["Ga", 0.1667, 0.3333, 0.2023], ["Ga", 0.3333, 0.6667, 0.2023], ["Ga", 0.3333, 0.1667, 0.2023], ["Ga", 0.5, 0.5, 0.2023], ["Ga", 0.6667, 0.8333, 0.2023], ["Ga", 0.5, 0.0, 0.2023], ["Ga", 0.6667, 0.3333, 0.2023], ["Ga", 0.8333, 0.6667, 0.2023], ["Ga", 0.8333, 0.1667, 0.2023], ["N", 0.1667, 0.6667, 0.2148], ["N", 0.3333, 1.0, 0.2148], ["N", 0.1667, 0.1667, 0.2148], ["N", 0.3333, 0.5, 0.2148], ["N", 0.5, 0.8333, 0.2148], ["N", 0.5, 0.3333, 0.2148], ["N", 0.6667, 0.6667, 0.2148], ["N", 0.8333, 1.0, 0.2148], ["N", 0.6667, 0.1667, 0.2148], ["N", 0.8333, 0.5, 0.2148], ["N", 0.0, 0.8333, 0.2148], ["N", 1.0, 0.3333, 0.2148], ["H", 0.3333, 1.0, 0.2346], ["H", 0.1667, 0.1667, 0.2346], ["H", 0.3333, 0.5, 0.2346], ["H", 0.5, 0.8333, 0.2346], ["H", 0.6667, 0.6667, 0.2346], ["H", 0.6667, 0.1667, 0.2346], ["H", 0.8333, 0.5, 0.2346], ["H", 0.0, 0.8333, 0.2346], ["H", 1.0, 0.3333, 0.2346], ["Ca", 0.5118, 0.4912, 0.8284], ["O", 0.2395, 0.6923, 0.6344], ["O", 0.8341, 0.0133, 0.6272], ["O", 0.5842, 0.6838, 0.8568], ["O", 0.7561, 0.2688, 0.8013], ["Ca", 0.1688, 0.3264, 0.7808], ["O", 0.8125, 0.4476, 0.7564], ["Ca", 0.8662, 0.1861, 0.8253], ["O", 0.6843, 0.1632, 0.6232], ["O", 0.3832, 0.0035, 0.6284], ["Ca", 0.3425, 0.3228, 0.6061], ["Ca", 0.4409, 0.3683, 0.7204], ["O", 0.3321, 0.4133, 0.751], ["Hf", 0.4853, 0.1771, 0.9433], ["Hf", 0.6807, 0.6094, 0.8859], ["O", 0.3492, 0.151, 0.9158], ["Ca", 0.6273, 0.7008, 0.7104], ["O", 0.0027, 0.481, 0.5829], ["O", 0.6747, 0.6942, 0.7925], ["O", 0.9944, 0.3152, 0.6287], ["O", 0.7191, 0.1741, 0.6936], ["O", 0.0463, 0.3734, 0.8098], ["O", 0.6774, 0.8438, 0.58], ["O", 0.3701, 0.5215, 0.8005], ["O", 0.3652, 0.2154, 0.6843], ["O", 0.1397, 0.5292, 0.7662], ["O", 0.369, 0.1665, 0.5814], ["Ca", 0.6974, 0.5128, 0.6057], ["Ca", 0.2158, 0.5889, 0.8136], ["Ca", 0.4426, 0.571, 0.9436], ["Hf", 0.883, 0.6439, 0.6599], ["O", 0.5496, 0.6591, 0.9066], ["O", 0.91, 0.5627, 0.8029], ["Ca", 0.8123, 0.9212, 0.7735], ["Hf", 0.539, 0.1944, 0.6968], ["O", 0.7781, 0.9383, 0.731], ["Ca", 0.5754, 0.9353, 0.7174], ["O", 0.6412, 0.7866, 0.9634], ["O", 0.6252, 0.4293, 0.7994], ["Ca", 0.6043, 0.2661, 0.7719], ["O", 0.4591, 0.0146, 0.965], ["Ca", 0.5153, 0.4474, 0.6611], ["O", 0.3694, 0.4997, 0.6346], ["Ca", 0.1784, 0.2631, 0.6734], ["O", 0.755, 0.5788, 0.8502], ["Ca", 0.9603, 0.8996, 0.7206], ["O", 0.7108, 0.64, 0.6426], ["O", 0.8313, 0.7256, 0.6933], ["Hf", 0.5103, 0.1674, 0.6055], ["Ca", 0.778, 0.7911, 0.8317], ["O", 0.3636, 0.4118, 0.8637], ["Ca", 0.4158, 0.2621, 0.879], ["O", 0.5779, 0.2886, 0.8499], ["Ca", 0.0239, 0.8459, 0.603], ["Hf", 0.4908, 0.588, 0.7681], ["O", 0.5296, 0.8523, 0.625], ["Ca", 0.1495, 0.5196, 0.9424], ["O", 0.9025, 0.4208, 0.912], ["O", 0.7712, 0.1044, 0.966], ["O", 0.9136, 0.7839, 0.7602], ["O", 0.2191, 0.3825, 0.9638], ["Ca", 0.8159, 0.5376, 0.7171], ["Hf", 0.9455, 0.401, 0.7773], ["O", 0.1964, 0.833, 0.5831], ["O", 0.8553, 0.6807, 0.9655], ["Ca", 0.8461, 0.8424, 0.9425], ["Ca", 0.8088, 0.5275, 0.9353], ["O", 0.4304, 0.9908, 0.6864], ["Ca", 0.5367, 0.666, 0.6067], ["O", 0.6278, 0.5473, 0.7468], ["O", 0.8488, 0.1704, 0.5829], ["O", 0.9623, 0.5693, 0.6858], ["O", 0.4815, 0.7232, 0.7451], ["Hf", 0.6871, 0.9939, 0.6014], ["Ca", 0.1874, 0.5033, 0.6095], ["O", 0.0803, 0.3639, 0.6973], ["O", 0.5138, 0.4946, 0.5821], ["Ca", 0.5935, 0.01, 0.6581], ["O", 0.1599, 0.3164, 0.5842], ["Ca", 0.5675, 0.922, 0.9447], ["O", 0.6459, 0.1481, 0.9222], ["O", 0.4149, 0.5252, 0.695], ["O", 0.3518, 0.2023, 0.9662], ["O", 0.9455, 0.236, 0.7609], ["Hf", 0.3888, 0.5883, 0.8768], ["Ca", 0.7069, 0.294, 0.886], ["Hf", 0.8575, 0.3459, 0.6067], ["O", 0.0121, 0.0629, 0.6913], ["O", 0.6514, 0.3387, 0.9623], ["O", 0.8516, 0.6796, 0.5823], ["O", 0.01, 0.0164, 0.5825], ["Ca", 0.0541, 0.428, 0.8812], ["O", 0.3521, 0.6783, 0.5837], ["Ca", 0.2379, 0.52, 0.7251], ["O", 0.947, 0.4287, 0.9643], ["Hf", 0.3381, 0.8267, 0.607], ["Hf", 0.8484, 0.2564, 0.9384], ["O", 0.6058, 0.842, 0.6814], ["Hf", 0.7904, 0.601, 0.777], ["Ca", 0.2483, 0.0085, 0.6605], ["O", 0.6407, 0.4068, 0.6917], ["O", 0.8407, 0.7171, 0.9073], ["O", 0.8601, 0.3469, 0.8541], ["Ca", 0.3945, 0.6695, 0.662], ["O", 0.6877, 0.3238, 0.5832], ["O", 0.2432, 0.6035, 0.8572], ["Ca", 0.8423, 0.9018, 0.6634], ["O", 0.0218, 0.8299, 0.6481], ["O", 0.5171, 0.0002, 0.5823], ["Ca", 0.1707, 0.1896, 0.9395], ["O", 0.617, 0.4254, 0.9033], ["Hf", 0.7553, 0.4116, 0.8292], ["Ca", 0.9253, 0.3713, 0.6698], ["O", 0.5055, 0.191, 0.7337], ["O", 0.856, 0.4801, 0.6336], ["O", 0.9875, 0.2279, 0.9218], ["O", 0.5171, 0.3135, 0.6278], ["O", 0.2642, 0.5148, 0.9084], ["O", 0.0201, 0.0145, 0.9639], ["O", 0.8657, 0.9951, 0.8147], ["Ca", 0.9119, 0.1686, 0.7167], ["O", 0.3452, 0.6909, 0.9616], ["Hf", 0.0175, 0.1548, 0.6085], ["O", 0.154, 0.1547, 0.6328]]}, "structure_after_r2scan": {"lattice_angstrom": [[9.567, 5.524, 0.0], [-9.567, 5.524, 0.0], [0.0, 0.0, 51.351]], "sites_fractional": [["Ga", 0.9993, 0.4999, 0.547], ["Ga", 0.1685, 0.8332, 0.5467], ["Ga", 0.0012, 0.0023, 0.5464], ["Ga", 0.1648, 0.3316, 0.5473], ["Ga", 0.3343, 0.6674, 0.5471], ["Ga", 0.3356, 0.1661, 0.5458], ["Ga", 0.5012, 0.5, 0.5466], ["Ga", 0.6678, 0.8328, 0.5448], ["Ga", 0.4995, 0.9989, 0.5453], ["Ga", 0.6682, 0.334, 0.5462], ["Ga", 0.8344, 0.6688, 0.5471], ["Ga", 0.8357, 0.1681, 0.5457], ["N", 0.1664, 0.6653, 0.5344], ["N", 0.334, 0.999, 0.5335], ["N", 0.1693, 0.1683, 0.5341], ["N", 0.3319, 0.4992, 0.5347], ["N", 0.4991, 0.8327, 0.5334], ["N", 0.5027, 0.3339, 0.5337], ["N", 0.6672, 0.6665, 0.5335], ["N", 0.835, 0.0019, 0.5335], ["N", 0.6678, 0.1666, 0.534], ["N", 0.8339, 0.5006, 0.5341], ["N", 0.003, 0.8361, 0.5343], ["N", 0.0008, 0.3338, 0.5339], ["Ga", 0.1666, 0.6664, 0.4963], ["Ga", 0.3331, 0.9997, 0.4958], ["Ga", 0.167, 0.1672, 0.4961], ["Ga", 0.333, 0.4998, 0.4965], ["Ga", 0.4994, 0.8329, 0.4957], ["Ga", 0.5006, 0.3337, 0.4959], ["Ga", 0.6669, 0.6662, 0.4959], ["Ga", 0.8339, 0.0004, 0.4957], ["Ga", 0.6669, 0.1669, 0.4959], ["Ga", 0.8336, 0.5004, 0.4962], ["Ga", 0.0004, 0.8337, 0.4963], ["Ga", 0.0006, 0.3338, 0.496], ["N", 0.0, 0.5, 0.4833], ["N", 0.1667, 0.8333, 0.4833], ["N", 0.0, 0.0, 0.4833], ["N", 0.1667, 0.3333, 0.4833], ["N", 0.3333, 0.6667, 0.4833], ["N", 0.3333, 0.1667, 0.4833], ["N", 0.5, 0.5, 0.4833], ["N", 0.6667, 0.8333, 0.4833], ["N", 0.5, 0.0, 0.4833], ["N", 0.6667, 0.3333, 0.4833], ["N", 0.8333, 0.6667, 0.4833], ["N", 0.8333, 0.1667, 0.4833], ["Ga", 0.0, 0.5, 0.4452], ["Ga", 0.1667, 0.8333, 0.4452], ["Ga", 0.0, 0.0, 0.4452], ["Ga", 0.1667, 0.3333, 0.4452], ["Ga", 0.3333, 0.6667, 0.4452], ["Ga", 0.3333, 0.1667, 0.4452], ["Ga", 0.5, 0.5, 0.4452], ["Ga", 0.6667, 0.8333, 0.4452], ["Ga", 0.5, 0.0, 0.4452], ["Ga", 0.6667, 0.3333, 0.4452], ["Ga", 0.8333, 0.6667, 0.4452], ["Ga", 0.8333, 0.1667, 0.4452], ["N", 0.1667, 0.6667, 0.4328], ["N", 0.3333, 1.0, 0.4328], ["N", 0.1667, 0.1667, 0.4328], ["N", 0.3333, 0.5, 0.4328], ["N", 0.5, 0.8333, 0.4328], ["N", 0.5, 0.3333, 0.4328], ["N", 0.6667, 0.6667, 0.4328], ["N", 0.8333, 1.0, 0.4328], ["N", 0.6667, 0.1667, 0.4328], ["N", 0.8333, 0.5, 0.4328], ["N", 0.0, 0.8333, 0.4328], ["N", 1.0, 0.3333, 0.4328], ["Ga", 0.1667, 0.6667, 0.3947], ["Ga", 0.3333, 1.0, 0.3947], ["Ga", 0.1667, 0.1667, 0.3947], ["Ga", 0.3333, 0.5, 0.3947], ["Ga", 0.5, 0.8333, 0.3947], ["Ga", 0.5, 0.3333, 0.3947], ["Ga", 0.6667, 0.6667, 0.3947], ["Ga", 0.8333, 1.0, 0.3947], ["Ga", 0.6667, 0.1667, 0.3947], ["Ga", 0.8333, 0.5, 0.3947], ["Ga", 0.0, 0.8333, 0.3947], ["Ga", 1.0, 0.3333, 0.3947], ["N", 0.0, 0.5, 0.3822], ["N", 0.1667, 0.8333, 0.3822], ["N", 0.0, 0.0, 0.3822], ["N", 0.1667, 0.3333, 0.3822], ["N", 0.3333, 0.6667, 0.3822], ["N", 0.3333, 0.1667, 0.3822], ["N", 0.5, 0.5, 0.3822], ["N", 0.6667, 0.8333, 0.3822], ["N", 0.5, 0.0, 0.3822], ["N", 0.6667, 0.3333, 0.3822], ["N", 0.8333, 0.6667, 0.3822], ["N", 0.8333, 0.1667, 0.3822], ["Ga", 0.0, 0.5, 0.3441], ["Ga", 0.1667, 0.8333, 0.3441], ["Ga", 0.0, 0.0, 0.3441], ["Ga", 0.1667, 0.3333, 0.3441], ["Ga", 0.3333, 0.6667, 0.3441], ["Ga", 0.3333, 0.1667, 0.3441], ["Ga", 0.5, 0.5, 0.3441], ["Ga", 0.6667, 0.8333, 0.3441], ["Ga", 0.5, 0.0, 0.3441], ["Ga", 0.6667, 0.3333, 0.3441], ["Ga", 0.8333, 0.6667, 0.3441], ["Ga", 0.8333, 0.1667, 0.3441], ["N", 0.1667, 0.6667, 0.3316], ["N", 0.3333, 1.0, 0.3316], ["N", 0.1667, 0.1667, 0.3316], ["N", 0.3333, 0.5, 0.3316], ["N", 0.5, 0.8333, 0.3316], ["N", 0.5, 0.3333, 0.3316], ["N", 0.6667, 0.6667, 0.3316], ["N", 0.8333, 1.0, 0.3316], ["N", 0.6667, 0.1667, 0.3316], ["N", 0.8333, 0.5, 0.3316], ["N", 0.0, 0.8333, 0.3316], ["N", 1.0, 0.3333, 0.3316], ["H", 0.3333, 1.0, 0.3118], ["H", 0.1667, 0.1667, 0.3118], ["H", 0.3333, 0.5, 0.3118], ["H", 0.5, 0.8333, 0.3118], ["H", 0.6667, 0.6667, 0.3118], ["H", 0.6667, 0.1667, 0.3118], ["H", 0.8333, 0.5, 0.3118], ["H", 0.0, 0.8333, 0.3118], ["H", 1.0, 0.3333, 0.3118], ["Ga", 0.9876, 0.4862, 0.9979], ["Ga", 0.1645, 0.832, 0.0059], ["Ga", 0.0026, 0.0034, 0.9992], ["Ga", 0.1757, 0.3386, 0.9979], ["Ga", 0.3358, 0.6725, 0.9974], ["Ga", 0.3301, 0.1674, 0.0012], ["Ga", 0.4993, 0.4997, 0.0093], ["Ga", 0.6633, 0.8314, 0.9986], ["Ga", 0.4972, 0.0027, 0.9991], ["Ga", 0.6653, 0.3343, 0.9977], ["Ga", 0.833, 0.6664, 0.9992], ["Ga", 0.8262, 0.1569, 0.9991], ["N", 0.1609, 0.6601, 0.0105], ["N", 0.3306, 0.9998, 0.0134], ["N", 0.1669, 0.1709, 0.0129], ["N", 0.3346, 0.5073, 0.0133], ["N", 0.4989, 0.8371, 0.0118], ["N", 0.501, 0.3327, 0.0134], ["N", 0.6675, 0.6679, 0.0134], ["N", 0.831, 0.9939, 0.0123], ["N", 0.6633, 0.1687, 0.012], ["N", 0.8302, 0.498, 0.0119], ["N", 0.9988, 0.8337, 0.0129], ["N", 0.0004, 0.327, 0.011], ["Ga", 0.1656, 0.6635, 0.0501], ["Ga", 0.3347, 0.001, 0.0513], ["Ga", 0.166, 0.1675, 0.0503], ["Ga", 0.3304, 0.5006, 0.0513], ["Ga", 0.5002, 0.8342, 0.0498], ["Ga", 0.5011, 0.331, 0.0515], ["Ga", 0.6696, 0.6699, 0.0514], ["Ga", 0.833, 0.9995, 0.05], ["Ga", 0.6665, 0.1671, 0.0499], ["Ga", 0.8327, 0.4992, 0.0498], ["Ga", 0.9985, 0.8339, 0.0509], ["Ga", 0.9998, 0.3315, 0.0494], ["N", 0.0, 0.5, 0.063], ["N", 0.1667, 0.8333, 0.063], ["N", 0.0, 0.0, 0.063], ["N", 0.1667, 0.3333, 0.063], ["N", 0.3333, 0.6667, 0.063], ["N", 0.3333, 0.1667, 0.063], ["N", 0.5, 0.5, 0.063], ["N", 0.6667, 0.8333, 0.063], ["N", 0.5, 0.0, 0.063], ["N", 0.6667, 0.3333, 0.063], ["N", 0.8333, 0.6667, 0.063], ["N", 0.8333, 0.1667, 0.063], ["Ga", 0.0, 0.5, 0.1012], ["Ga", 0.1667, 0.8333, 0.1012], ["Ga", 0.0, 0.0, 0.1012], ["Ga", 0.1667, 0.3333, 0.1012], ["Ga", 0.3333, 0.6667, 0.1012], ["Ga", 0.3333, 0.1667, 0.1012], ["Ga", 0.5, 0.5, 0.1012], ["Ga", 0.6667, 0.8333, 0.1012], ["Ga", 0.5, 0.0, 0.1012], ["Ga", 0.6667, 0.3333, 0.1012], ["Ga", 0.8333, 0.6667, 0.1012], ["Ga", 0.8333, 0.1667, 0.1012], ["N", 0.1667, 0.6667, 0.1136], ["N", 0.3333, 1.0, 0.1136], ["N", 0.1667, 0.1667, 0.1136], ["N", 0.3333, 0.5, 0.1136], ["N", 0.5, 0.8333, 0.1136], ["N", 0.5, 0.3333, 0.1136], ["N", 0.6667, 0.6667, 0.1136], ["N", 0.8333, 1.0, 0.1136], ["N", 0.6667, 0.1667, 0.1136], ["N", 0.8333, 0.5, 0.1136], ["N", 0.0, 0.8333, 0.1136], ["N", 1.0, 0.3333, 0.1136], ["Ga", 0.1667, 0.6667, 0.1517], ["Ga", 0.3333, 1.0, 0.1517], ["Ga", 0.1667, 0.1667, 0.1517], ["Ga", 0.3333, 0.5, 0.1517], ["Ga", 0.5, 0.8333, 0.1517], ["Ga", 0.5, 0.3333, 0.1517], ["Ga", 0.6667, 0.6667, 0.1517], ["Ga", 0.8333, 1.0, 0.1517], ["Ga", 0.6667, 0.1667, 0.1517], ["Ga", 0.8333, 0.5, 0.1517], ["Ga", 0.0, 0.8333, 0.1517], ["Ga", 1.0, 0.3333, 0.1517], ["N", 0.0, 0.5, 0.1642], ["N", 0.1667, 0.8333, 0.1642], ["N", 0.0, 0.0, 0.1642], ["N", 0.1667, 0.3333, 0.1642], ["N", 0.3333, 0.6667, 0.1642], ["N", 0.3333, 0.1667, 0.1642], ["N", 0.5, 0.5, 0.1642], ["N", 0.6667, 0.8333, 0.1642], ["N", 0.5, 0.0, 0.1642], ["N", 0.6667, 0.3333, 0.1642], ["N", 0.8333, 0.6667, 0.1642], ["N", 0.8333, 0.1667, 0.1642], ["Ga", 0.0, 0.5, 0.2023], ["Ga", 0.1667, 0.8333, 0.2023], ["Ga", 0.0, 0.0, 0.2023], ["Ga", 0.1667, 0.3333, 0.2023], ["Ga", 0.3333, 0.6667, 0.2023], ["Ga", 0.3333, 0.1667, 0.2023], ["Ga", 0.5, 0.5, 0.2023], ["Ga", 0.6667, 0.8333, 0.2023], ["Ga", 0.5, 0.0, 0.2023], ["Ga", 0.6667, 0.3333, 0.2023], ["Ga", 0.8333, 0.6667, 0.2023], ["Ga", 0.8333, 0.1667, 0.2023], ["N", 0.1667, 0.6667, 0.2148], ["N", 0.3333, 1.0, 0.2148], ["N", 0.1667, 0.1667, 0.2148], ["N", 0.3333, 0.5, 0.2148], ["N", 0.5, 0.8333, 0.2148], ["N", 0.5, 0.3333, 0.2148], ["N", 0.6667, 0.6667, 0.2148], ["N", 0.8333, 1.0, 0.2148], ["N", 0.6667, 0.1667, 0.2148], ["N", 0.8333, 0.5, 0.2148], ["N", 0.0, 0.8333, 0.2148], ["N", 1.0, 0.3333, 0.2148], ["H", 0.3333, 1.0, 0.2346], ["H", 0.1667, 0.1667, 0.2346], ["H", 0.3333, 0.5, 0.2346], ["H", 0.5, 0.8333, 0.2346], ["H", 0.6667, 0.6667, 0.2346], ["H", 0.6667, 0.1667, 0.2346], ["H", 0.8333, 0.5, 0.2346], ["H", 0.0, 0.8333, 0.2346], ["H", 1.0, 0.3333, 0.2346], ["Ca", 0.473, 0.5262, 0.8285], ["O", 0.2184, 0.6921, 0.6331], ["O", 0.8222, 0.0083, 0.6262], ["O", 0.5583, 0.7316, 0.8596], ["O", 0.7118, 0.2824, 0.8025], ["Ca", 0.1227, 0.3325, 0.7811], ["O", 0.7638, 0.4559, 0.7579], ["Ca", 0.828, 0.207, 0.8275], ["O", 0.6692, 0.1632, 0.6239], ["O", 0.3658, 0.0033, 0.6284], ["Ca", 0.3275, 0.3234, 0.6057], ["Ca", 0.3944, 0.3687, 0.7207], ["O", 0.284, 0.4168, 0.7509], ["Hf", 0.4809, 0.1618, 0.9433], ["Hf", 0.6334, 0.6265, 0.8871], ["O", 0.3537, 0.1522, 0.9153], ["Ca", 0.5862, 0.7001, 0.7105], ["O", 0.9869, 0.4774, 0.5827], ["O", 0.6271, 0.708, 0.7932], ["O", 0.9785, 0.3134, 0.6289], ["O", 0.673, 0.1726, 0.6943], ["O", 0.0029, 0.3875, 0.8091], ["O", 0.6623, 0.846, 0.5801], ["O", 0.3219, 0.5303, 0.7996], ["O", 0.3246, 0.2139, 0.6845], ["O", 0.0878, 0.5357, 0.7648], ["O", 0.3578, 0.1688, 0.5811], ["Ca", 0.6814, 0.5125, 0.6056], ["Ca", 0.1737, 0.6076, 0.8092], ["Ca", 0.4664, 0.572, 0.9487], ["Hf", 0.8538, 0.6442, 0.6601], ["O", 0.5046, 0.6782, 0.9102], ["O", 0.8602, 0.5823, 0.8047], ["Ca", 0.7727, 0.9363, 0.7739], ["Hf", 0.4923, 0.1909, 0.699], ["O", 0.7317, 0.9379, 0.7313], ["Ca", 0.527, 0.93, 0.7175], ["O", 0.6361, 0.7905, 0.9638], ["O", 0.5726, 0.4401, 0.8005], ["Ca", 0.5553, 0.2753, 0.7734], ["O", 0.4516, 0.9947, 0.9641], ["Ca", 0.4818, 0.4414, 0.6611], ["O", 0.3494, 0.5002, 0.6335], ["Ca", 0.1337, 0.256, 0.6729], ["O", 0.6962, 0.5917, 0.8508], ["Ca", 0.9168, 0.9012, 0.7205], ["O", 0.6829, 0.6372, 0.6421], ["O", 0.7936, 0.7244, 0.6931], ["Hf", 0.4958, 0.1685, 0.6057], ["Ca", 0.7418, 0.8157, 0.8326], ["O", 0.3579, 0.4572, 0.8684], ["Ca", 0.3882, 0.2837, 0.8808], ["O", 0.5373, 0.2934, 0.8517], ["Ca", 0.0077, 0.8428, 0.6032], ["Hf", 0.4432, 0.5933, 0.7673], ["O", 0.5124, 0.8525, 0.6253], ["Ca", 0.1495, 0.4954, 0.941], ["O", 0.8657, 0.4159, 0.9108], ["O", 0.7716, 0.1114, 0.9654], ["O", 0.8676, 0.794, 0.7608], ["O", 0.2431, 0.3803, 0.9641], ["Ca", 0.7748, 0.538, 0.7176], ["Hf", 0.8961, 0.4025, 0.7771], ["O", 0.1826, 0.8349, 0.5826], ["O", 0.8285, 0.677, 0.9647], ["Ca", 0.8389, 0.8545, 0.9432], ["Ca", 0.7839, 0.531, 0.9334], ["O", 0.3865, 0.9889, 0.6873], ["Ca", 0.5218, 0.6665, 0.6072], ["O", 0.5809, 0.5536, 0.7471], ["O", 0.8342, 0.169, 0.583], ["O", 0.9195, 0.5606, 0.6867], ["O", 0.4279, 0.721, 0.7433], ["Hf", 0.6717, 0.994, 0.6023], ["Ca", 0.171, 0.5023, 0.6091], ["O", 0.0378, 0.3589, 0.6971], ["O", 0.5008, 0.4966, 0.5819], ["Ca", 0.5491, 0.0095, 0.6584], ["O", 0.1458, 0.3154, 0.5836], ["Ca", 0.5259, 0.8769, 0.94], ["O", 0.6341, 0.1406, 0.921], ["O", 0.375, 0.5233, 0.6943], ["O", 0.3467, 0.1828, 0.9666], ["O", 0.8978, 0.2402, 0.7606], ["Hf", 0.356, 0.6294, 0.8767], ["Ca", 0.6697, 0.2926, 0.8866], ["Hf", 0.843, 0.3461, 0.607], ["O", 0.9601, 0.0592, 0.6906], ["O", 0.6477, 0.3302, 0.9613], ["O", 0.8395, 0.6767, 0.582], ["O", 0.0006, 0.0159, 0.5821], ["Ca", 0.0235, 0.5231, 0.877], ["O", 0.3383, 0.6791, 0.5833], ["Ca", 0.1902, 0.521, 0.7243], ["O", 0.9504, 0.4383, 0.9632], ["Hf", 0.323, 0.8271, 0.6064], ["Hf", 0.8399, 0.2634, 0.9381], ["O", 0.5658, 0.841, 0.6813], ["Hf", 0.7433, 0.613, 0.7779], ["Ca", 0.2191, 0.012, 0.659], ["O", 0.5947, 0.4026, 0.6941], ["O", 0.8037, 0.7296, 0.9065], ["O", 0.8246, 0.3794, 0.854], ["Ca", 0.3639, 0.6646, 0.6615], ["O", 0.674, 0.3234, 0.5832], ["O", 0.2273, 0.6401, 0.8511], ["Ca", 0.7967, 0.893, 0.6631], ["O", 0.9962, 0.8272, 0.6483], ["O", 0.5037, 0.0016, 0.5822], ["Ca", 0.1742, 0.1821, 0.9412], ["O", 0.5844, 0.4457, 0.905], ["Hf", 0.7054, 0.4262, 0.83], ["Ca", 0.8832, 0.3645, 0.6697], ["O", 0.4536, 0.1887, 0.7358], ["O", 0.8358, 0.4812, 0.6335], ["O", 0.0006, 0.2535, 0.9268], ["O", 0.5001, 0.3135, 0.6279], ["O", 0.2109, 0.5896, 0.903], ["O", 0.0202, 0.0103, 0.9644], ["O", 0.8286, 0.0175, 0.8148], ["Ca", 0.8635, 0.1667, 0.7166], ["O", 0.3428, 0.6746, 0.962], ["Hf", 0.0029, 0.1527, 0.608], ["O", 0.1399, 0.1545, 0.6325]]}, "definitions": "The barrier for holes is the channel's valence edge less the insulator's, and that for electrons is the insulator's conduction edge less the channel's. By our own rule, the glass's valence edge passes over one filled level for every 20 anions, which in oxides usually puts it 0.2 to 0.7 eV under the highest, and with nitrogen can put it further. Its conduction edge passes over up to as many empty levels that are spread over fewer than ten atoms.", "run_times": ["r²SCAN and HSE06 on the channel's crystal (4 atoms): 11 s on 16 vCPUs (Intel Xeon).", "melt, quench and vibrations of the glass with PET-MAD, 6 runs (108 atoms): 1,125 to 1,952 s each on 4 vCPUs (AMD EPYC, Intel Xeon).", "r²SCAN relaxation of the glass in the DFT code, 6 runs (108 atoms): 258 to 905 s each on 16 vCPUs (Intel Xeon).", "levels of the glass in the DFT code, once with HSE06 and twice with dielectric-dependent PBE0, 6 runs (108 atoms): 561 to 1,091 s each on 16 vCPUs (Intel Xeon).", "melt and quench of the insulator on the channel with PET-MAD, 10 runs (292 atoms): 621 to 1,936 s each on 16 vCPUs (AMD EPYC, Intel Xeon).", "r²SCAN relaxation of the stack in the DFT code, 10 runs (382 atoms): 521 to 1,952 s each on 16 vCPUs (Intel Xeon)."]}